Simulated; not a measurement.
{"formula": "CsDyBeSe3", "space_group": "P2_1/m", "property": "relaxed structure and formation energy", "method": {"name": "r²SCAN+rVV10", "program": "our DFT code"}, "notes": ["A learned potential took the relaxation's first steps, and DFT finished it. No distortion of lower symmetry was looked for, except any that an order of spins or orbitals brings, so the crystal may be unstable against one.", "The hull is built from a list of measured and predicted phases of these elements, in the same method. Most of those were relaxed by a learned potential and then loosely by DFT, which in a few left the potential's cell as it was.", "A label such as Se1 counts that element's sites, in the structure's order.", "The formation energy is relative to bcc Cs, hcp Dy (taken without spin, though weak 5d moments would lower that metal by about 20 meV per atom in r²SCAN with 4f frozen), hcp Be and trigonal Se.", "Our list of phases has no other structure of this formula, so none was compared.", "Dy is calculated as trivalent, with its 4f electrons held in the core, so their moment and levels are left out. Its PAW file is pslibrary's, regenerated with an added f projector that was set by agreement with VASP.", "Holding 4f in the core leaves false steps in formation energy from one lanthanide to the next. The energy above the hull mostly cancels these steps. A frozen 4f shell overstates the lanthanides' contraction. In our r²SCAN tests against measured cells, insulators' volumes were typically 2% too large with Pr or Nd and 1 to 2% too small with Dy to Tm, against 0.5% too large with Y, La or Lu.", "The gap in r²SCAN+rVV10 is usually too narrow, but the 4f levels that are left out, above all Pr's and Tb's, can really lie inside a wide gap, and make the real one narrower still."], "structure": {"cell": {"a": 9.788, "b": 4.011, "c": 9.72, "beta": 112.39}, "sites": [["Cs", "2e", 0.2153, 0.25, 0.2465], ["Dy", "2e", 0.6703, 0.25, 0.1417], ["Be", "2e", 0.0761, 0.25, 0.6084], ["Se", "2e", 0.1202, 0.25, 0.8477], ["Se", "2e", 0.521, 0.25, 0.8312], ["Se", "2e", 0.8342, 0.25, 0.4626]], "relaxed_in": "r²SCAN+rVV10", "before_relaxation": {"source": "a calculated one from the Alexandria database", "space_group": "P2_1/m", "cell": {"a": 9.937, "b": 4.054, "c": 9.94, "beta": 112.85}, "sites": [["Cs", "2e", 0.2132, 0.25, 0.2429], ["Dy", "2e", 0.6689, 0.25, 0.1438], ["Be", "2e", 0.0772, 0.25, 0.6065], ["Se", "2e", 0.1223, 0.25, 0.8426], ["Se", "2e", 0.5238, 0.25, 0.8355], ["Se", "2e", 0.8355, 0.25, 0.4634]]}}, "values": {"formation_energy_eV_per_atom": -1.64, "energy_above_hull_meV_per_atom": 38, "band_gap_eV": 2.38, "gap_is_direct": true, "least_direct_gap_eV": 2.38, "density_g_per_cm3": 5.1, "volume_Å3_per_atom": 29.4, "magnetic_order_without_4f_moments": "none", "dimensions_of_bonding": 3, "is_polar": false, "nearest_neighbours_Å": {"Be–Se": 2.2, "Dy–Se": 2.81, "Cs–Se": 3.57}, "neighbours": {"Cs": "7 Se (2 at 3.57, 1 at 3.63 and 4 at 3.65 Å)", "Dy": "6 Se at 2.81 to 2.91 Å [DySe₆ octahedron, angles 82 to 96°]", "Be": "4 Se (1 at 2.20, 1 at 2.25 and 2 at 2.39 Å) [BeSe₄ tetrahedron, angles 103 to 114°]", "Se1": "1 Be at 2.20 Å, 2 Dy at 2.84 Å and 3 Cs (1 at 3.63 and 2 at 3.65 Å)", "Se2": "3 Dy (1 at 2.81 and 2 at 2.82 Å) and 2 Cs at 3.57 Å", "Se3": "3 Be (1 at 2.25 and 2 at 2.39 Å), 1 Dy at 2.91 Å and 2 Cs at 3.65 Å"}, "shortest_distances_of_other_pairs_Å": {"Be–Be": 2.88, "Dy–Be": 3.39, "Dy–Dy": 3.97}, "lowest_mixture_of_other_formulas": [{"formula": "CsDySe2", "space_group": "P6_3/mmc", "share_of_atoms": 0.667, "formation_energy_eV_per_atom": -2.046, "structure_is_by_analogy": true}, {"formula": "BeSe", "space_group": "F-43m", "share_of_atoms": 0.333, "formation_energy_eV_per_atom": -0.943, "structure_is_from": "the Materials Project"}], "energy_above_that_mixture_meV_per_atom": 38}, "notes_on_the_results": {"notes": ["Through its 6 Se, Dy shares edges with 4 Dy and 2 Be, and a corner with 1 Be. Through its 4 Se, Be shares edges with 2 Dy and 2 Be, and corners with 1 Dy and 2 Be (Be–Se–Be 114°). That count leaves out Cs.", "No moments survive from a start with parallel spins.", "The band gap is direct, at Γ."], "on_the_method": {"known_error": "On compounds with a large volume per atom in our tests, it missed measured formation enthalpies by 0.06 eV per atom and volumes by 1.7% on average. Its competing phases and elements may have used any of our builds. Put on one zero, their energies agreed within 0.13 meV per atom in nine of ten, but about one magnetic run in fifty ended in another state."}}, "run_times": {"relaxation_and_ground_state": ["The learned potential PET-OMat, first guess at the structure, which DFT may not use (12 atoms): 8 s on 4 vCPUs (AMD EPYC).", "Our DFT code, r²SCAN+rVV10 single point (12 atoms, 32 k-points, spin-polarised): 12 s on 4 vCPUs (AMD EPYC).", "Our DFT code, r²SCAN+rVV10 single point (12 atoms, 120 k-points): 15 s on 16 vCPUs (Intel Xeon).", "Our DFT code, r²SCAN+rVV10 relaxation (12 atoms, 32 k-points, 5 steps): 11 s on 16 vCPUs (Intel Xeon).", "Our DFT code, r²SCAN+rVV10 single point with band energies (12 atoms, 32 k-points, bands at 68 k-points): 12 s on 16 vCPUs (Intel Xeon).", "Our DFT code, r²SCAN+rVV10 single point with band energies (12 atoms, 32 k-points, bands at 20 k-points): 9 s on 4 vCPUs (AMD EPYC).", "Together these used 12 vCPU-minutes."]}}